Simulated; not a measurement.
{"formula": "Sr2Ni3PdSn4", "space_group": "P-4m2", "property": "Mössbauer parameters", "of": {"nucleus": "119Sn"}, "method": {"name": "r²SCAN", "program": "dft", "known_error": "In our tests its isomer shifts missed 27 measured ones by 0.12 mm/s on average, and its splittings were typically a quarter off, and too large for tin(II)."}, "notes": ["The parameters are for atoms at rest. Velocities are for the γ ray of 23.87 keV. The splitting has the sign of eQVzz, for the excited level's tabulated quadrupole moment Q of −132 mb (Stone, IAEA, INDC(NDS)-0833, 2021). A site's number counts its element's sites in the structure's order.", "The isomer shift is against CaSnO₃ or SnO₂, from the density at the nucleus by a straight line that is fitted to the measured shifts of 27 sites. How well it ranks similar crystals hasn't been tested.", "Spin–orbit coupling is left out, which can move the gradients at and beside Sn. In our tests it moved some heavy elements' by next to nothing, and Bi's in Bi₂Se₃ by over half."], "values": {"sites": {"Sn1": {"isomer_shift_mm_per_s": 1.8, "quadrupole_splitting_mm_per_s": 1.01, "Vzz_1e21_V_per_m2": -12.1, "asymmetry": 0, "Vzz_axis": "along c"}, "Sn2": {"isomer_shift_mm_per_s": 1.8, "quadrupole_splitting_mm_per_s": 1.01, "Vzz_1e21_V_per_m2": -12.2, "asymmetry": 0, "Vzz_axis": "along c"}, "Sn3": {"isomer_shift_mm_per_s": 1.82, "quadrupole_splitting_mm_per_s": -0.14, "Vzz_1e21_V_per_m2": 1.63, "asymmetry": 0.22, "Vzz_axis": "at right angles to c"}}, "mean_isomer_shift_mm_per_s": 1.81}, "structure": {"cell": {"a": 4.537, "c": 10.355}, "sites": [["Sr", "2g", 0, 0.5, 0.2453], ["Ni", "1a", 0, 0, 0], ["Ni", "2g", 0, 0.5, 0.6234], ["Pd", "1b", 0.5, 0.5, 0], ["Sn", "1c", 0.5, 0.5, 0.5], ["Sn", "1d", 0, 0, 0.5], ["Sn", "2g", 0, 0.5, 0.8724]], "relaxed_in": "r²SCAN", "starting_structure": "a calculated one from the Alexandria database"}, "ground_state": {"method": "r²SCAN", "program": "dft", "energy_above_hull_meV_per_atom": 26, "magnetic_order": "none"}, "notes_on_the_results": {"notes": ["By Löwdin's projections, Sn1's valence shell holds 1.39 s and 2.87 p electrons, of which the p orbital along the axis of Vzz holds 1.10 electrons, and the two across it 0.89 each on average; Sn2's valence shell holds 1.39 s and 2.86 p electrons, of which the p orbital along the axis of Vzz holds 1.09 electrons, and the two across it 0.89 each on average; Sn3's valence shell holds 1.38 s and 2.95 p electrons, of which the p orbital along the axis of Vzz holds 0.96 electrons, and the two across it 0.99 each on average. These counts move charge from anions to cations, so they compare only between sites with like neighbours, and to about 0.03 electron. In our tests such counts followed large changes of a gradient, but not always those of about 10%. In a few test crystals an s electron was worth about +3.6 mm/s of shift, and a p electron −0.4."]}, "run_times": {"this_property": ["r²SCAN single point with electric field gradients (10 atoms, 1,960 k-points): 38 s on 16 vCPUs (AMD EPYC).", "r²SCAN single point with electric field gradients (10 atoms, 864 k-points): 75 s on 4 vCPUs (AMD EPYC).", "r²SCAN single point (10 atoms, 432 k-points): 60 s on 4 vCPUs (AMD EPYC).", "Together these used 19 vCPU-minutes."]}}